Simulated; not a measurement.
{"formula": "Bi3AsS6", "space_group": "Cmc2_1", "property": "relaxed structure and formation energy", "method": {"name": "r²SCAN+rVV10", "program": "dft", "known_error": "On compounds with a large volume per atom in our tests, it missed measured formation enthalpies by 0.06 eV per atom and volumes by 1.7% on average. Its competing phases and elements may have used any of our builds. Put on one zero, their energies agreed within 0.13 meV per atom in nine of ten, but about one magnetic run in fifty ended in another state."}, "notes": ["A learned potential took the relaxation's first steps, and DFT finished it. No distortion of lower symmetry was looked for, except any that an order of spins or orbitals brings, so the crystal may be unstable against one.", "The values with spin–orbit coupling rest on a further run, with no atom moved. All the others leave it out. In our tests on four compounds of Pb, formation energies lay 0.12 eV per atom below measured enthalpies on average without the coupling, and 0.03 below with it.", "The hull is built from a list of measured and predicted phases of these elements, in the same method. Most of those were relaxed by a learned potential and then loosely by DFT, which in a few left the potential's cell as it was.", "Without spin–orbit coupling, which lowers free atoms of Tl, Pb, Bi and Po, the cohesive energy is too high.", "A label such as Bi1 counts that element's sites, in the structure's order.", "The formation energy is relative to rhombohedral Bi, grey As and orthorhombic S₈.", "Our list of phases has no other structure of this formula, so none was compared.", "Without spin–orbit coupling, the gap in r²SCAN+rVV10 of a compound of Pb, Bi or Po can be far wider than the real one, as it is in PbTe and Bi₂Te₃.", "With spin–orbit coupling a gap in r²SCAN+rVV10 is usually too narrow, so it needn't be nearer the real one than the gap without."], "values": {"formation_energy_eV_per_atom": -0.294, "energy_above_hull_meV_per_atom": 89, "cohesive_energy_eV_per_atom": 3.21, "band_gap_eV": 1.58, "gap_is_direct": false, "least_direct_gap_eV": 1.7, "density_g_per_cm3": 5.82, "volume_Å3_per_atom": 25.54, "magnetic_order": "none", "formation_energy_with_spin_orbit_eV_per_atom": -0.196, "band_gap_with_spin_orbit_eV": 1.1, "least_direct_gap_with_spin_orbit_eV": 1.14, "dimensions_of_bonding": 3, "is_polar": true, "nearest_neighbours_Å": {"As–S": 2.28, "Bi–S": 2.63}, "neighbours": {"Bi1": "7 S (3 at 2.63 to 2.70 and 4 at 3.12 to 3.15 Å)", "Bi2": "6 S at 2.74 to 2.94 Å [1 more S at 3.47 Å]", "As": "4 S (2 at 2.28, 1 at 2.44 and 1 at 2.82 Å)", "S1": "3 Bi (1 at 2.63 and 2 at 2.94 Å) and 1 As at 2.82 Å", "S2": "1 As at 2.44 Å and 2 Bi at 2.77 Å", "S3": "1 As at 2.28 Å and 3 Bi (1 at 2.82, 1 at 2.86 and 1 at 3.12 Å)", "S4": "4 Bi at 2.70 to 3.15 Å"}, "lowest_mixture_of_other_formulas": [{"formula": "Bi2S3", "space_group": "Pnma", "share_of_atoms": 0.75, "formation_energy_eV_per_atom": -0.454, "structure_is_from": "the Materials Project"}, {"formula": "As2S3", "space_group": "P2_1/c", "share_of_atoms": 0.25, "formation_energy_eV_per_atom": -0.172, "structure_is_from": "the Materials Project"}], "energy_above_that_mixture_meV_per_atom": 89}, "structure": {"cell": {"a": 10.864, "b": 13.618, "c": 6.904}, "sites": [["Bi", "4a", 0, 0.1069, 0], ["Bi", "8b", 0.192, 0.3888, 0.025], ["As", "4a", 0, 0.3324, 0.5966], ["S", "4a", 0, 0.2688, 0.2079], ["S", "4a", 0, 0.4721, 0.8176], ["S", "8b", 0.1556, 0.2451, 0.7356], ["S", "8b", 0.169, 0.0266, 0.2393]], "relaxed_in": "r²SCAN+rVV10", "before_relaxation": {"source": "a calculated one from the Alexandria database", "space_group": "Cmc2_1", "cell": {"a": 10.996, "b": 13.778, "c": 7.005}, "sites": [["Bi", "4a", 0, 0.1059, 0], ["Bi", "8b", 0.192, 0.3874, 0.0145], ["As", "4a", 0, 0.3313, 0.5912], ["S", "4a", 0, 0.2717, 0.2005], ["S", "4a", 0, 0.4703, 0.813], ["S", "8b", 0.1546, 0.2439, 0.7314], ["S", "8b", 0.1682, 0.0233, 0.2361]]}}, "notes_on_the_results": {"notes": ["Through its 7 S, Bi1 shares edges with 8 Bi and 1 As, and corners with 2 Bi and 1 As. Through its 6 S, Bi2 shares edges with 4 Bi and 1 As, and corners with 5 Bi (Bi–S–Bi 111 to 136°) and 2 As. Through its 4 S, As shares edges with 3 Bi, and corners with 5 Bi.", "No moments survive from a start with parallel spins.", "The band gap is indirect, from a point near k = (0.5, 0.5, 0.17) to a point near k = (0.7, 0, 0.42). The least direct gap lies at a point near k = (0, 0.58, 0.28). Here k is in the reciprocal axes of the conventional cell."]}, "run_times": {"relaxation_and_ground_state": ["The learned potential PET-MAD, first guess at the structure, which DFT may not use (20 atoms): 10 s on 4 vCPUs (Intel Xeon).", "r²SCAN+rVV10 single point, 2 runs (20 atoms): 13 s (16 k-points) and 26 s (24 k-points, spin-polarised) on 4 vCPUs (AMD EPYC).", "r²SCAN+rVV10 single point (20 atoms, 90 k-points): 16 s on 16 vCPUs (AMD EPYC).", "r²SCAN+rVV10 relaxation (20 atoms, 24 k-points, 9 steps): 21 s on 16 vCPUs (AMD EPYC).", "r²SCAN+rVV10 single point with band energies, 3 runs (20 atoms, 24 k-points): from 16 s (bands at 32 k-points) to 18 s (bands at 35 k-points) on 16 vCPUs (AMD EPYC), summing to 51 s.", "r²SCAN+rVV10 single point with band energies (20 atoms, 24 k-points, bands at 8 k-points): 23 s on 4 vCPUs (AMD EPYC).", "r²SCAN+rVV10+SOC single point with band energies, 2 runs (20 atoms, 16 k-points): 25 s (bands at 14 k-points) and 45 s (with a search for the band edges over many further k-points) on 16 vCPUs (AMD EPYC).", "Together these used 47 vCPU-minutes."]}}